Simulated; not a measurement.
{"formula": "HfZrZn3", "space_group": "Cmcm", "property": "relaxed structure and formation energy", "method": {"name": "r²SCAN", "program": "dft", "known_error": "On alloys and other crystals with few anions or none in our tests, it missed measured formation enthalpies by 0.05 eV per atom and volumes by 1.5% on average. Its competing phases and elements may have used any of our builds. Put on one zero, their energies agreed within 0.13 meV per atom in nine of ten, but about one magnetic run in fifty ended in another state."}, "notes": ["A learned potential took the relaxation's first steps, and DFT finished it. No distortion of lower symmetry was looked for, except any that an order of spins or orbitals brings, so the crystal may be unstable against one.", "The values with spin–orbit coupling rest on a further run, with no atom moved. All the others leave it out.", "The hull is built from a list of measured and predicted phases of these elements, in the same method. Most of those were relaxed by a learned potential and then loosely by DFT, which in a few left the potential's cell as it was.", "In our tests the cohesive energies of 22 transition metals missed by 0.4 eV per atom on average, and a compound carries its elements' errors in proportion.", "The states at the Fermi level are averaged over about 0.1 eV.", "A label such as Zn1 counts that element's sites, in the structure's order.", "The formation energy is relative to hcp Hf, ω-Zr (lower in r²SCAN than its usual form) and hcp Zn.", "Our list of phases has no other structure of this formula, so none was compared."], "values": {"formation_energy_eV_per_atom": -0.294, "energy_above_hull_meV_per_atom": 29, "cohesive_energy_eV_per_atom": 3.59, "band_gap_eV": 0.0, "states_at_fermi_level_per_eV_per_atom": 0.7, "unenhanced_sommerfeld_coefficient_mJ_per_K2_per_mol_of_atoms": 1.65, "density_g_per_cm3": 8.85, "volume_Å3_per_atom": 17.48, "magnetic_order": "none", "formation_energy_with_spin_orbit_eV_per_atom": -0.295, "band_gap_with_spin_orbit_eV": 0.0, "states_at_fermi_level_with_spin_orbit_per_eV_per_atom": 0.7, "dimensions_of_bonding": 3, "is_polar": false, "nearest_neighbours_Å": {"Zn–Zn": 2.43, "Hf–Zn": 2.86, "Zr–Zn": 2.92}, "neighbours": {"Hf": "7 Zn (5 at 2.86 and 2 at 2.91 Å) and 6 Hf (4 at 3.21 and 2 at 3.25 Å)", "Zr": "12 Zn at 2.92 to 3.03 Å and 2 Zr at 3.25 Å", "Zn1": "4 Zn (2 at 2.50 and 2 at 3.25 Å, the nearest two 114° apart), 5 Hf at 2.86 Å and 2 Zr at 3.03 Å", "Zn2": "3 Zn (2 at 2.43 and 1 at 2.47 Å) and 6 Zr (4 at 2.94 and 2 at 2.97 Å)", "Zn3": "3 Zn (1 at 2.47 and 2 at 2.50 Å), 2 Hf at 2.91 Å and 4 Zr at 2.92 Å"}, "lowest_mixture_of_other_formulas": [{"formula": "ZrZn2", "space_group": "Fd-3m", "share_of_atoms": 0.6, "formation_energy_eV_per_atom": -0.374, "structure_is_from": "the Materials Project"}, {"formula": "Hf6Zn7", "space_group": "R-3m", "share_of_atoms": 0.325, "formation_energy_eV_per_atom": -0.256, "structure_is_from": "OQMD"}, {"formula": "Hf2Zn", "space_group": "I4/mmm", "share_of_atoms": 0.075, "formation_energy_eV_per_atom": -0.202, "structure_is_from": "the Materials Project"}], "energy_above_that_mixture_meV_per_atom": 29}, "structure": {"cell": {"a": 3.25, "b": 25.584, "c": 4.204}, "sites": [["Hf", "4c", 0, 0.2149, 0.25], ["Zr", "4c", 0, 0.9268, 0.25], ["Zn", "4c", 0, 0.3267, 0.25], ["Zn", "4c", 0, 0.5239, 0.25], ["Zn", "4c", 0, 0.6203, 0.25]], "relaxed_in": "r²SCAN", "before_relaxation": {"source": "a calculated one from the Alexandria database", "space_group": "Cmcm", "cell": {"a": 3.235, "b": 25.929, "c": 4.265}, "sites": [["Hf", "4c", 0, 0.2161, 0.25], ["Zr", "4c", 0, 0.927, 0.25], ["Zn", "4c", 0, 0.3267, 0.25], ["Zn", "4c", 0, 0.524, 0.25], ["Zn", "4c", 0, 0.6205, 0.25]]}}, "notes_on_the_results": {"notes": ["No lower state came from starting with parallel or opposed spins."]}, "run_times": {"relaxation_and_ground_state": ["The learned potential PET-MAD, first guess at the structure, which DFT may not use (10 atoms): 16 s on 4 vCPUs (Intel Xeon).", "r²SCAN single point, 4 runs (10 atoms): from 14 s (336 k-points, light settings) to 25 s (540 k-points) on 4 vCPUs (AMD EPYC), summing to 73 s.", "r²SCAN single point, 8 runs (spin-polarised, light settings): from 11 s (10 atoms, 336 k-points) to 52 s (20 atoms, 192 k-points) on 16 vCPUs (AMD EPYC), summing to 3.3 min.", "r²SCAN relaxation, 2 runs (10 atoms): 15 s (405 k-points, 5 steps) and 15 s (540 k-points, 4 steps) on 16 vCPUs (AMD EPYC).", "r²SCAN single point with band energies (10 atoms, 384 k-points, bands at 239 k-points): 12 s on 16 vCPUs (AMD EPYC).", "r²SCAN single point with density of states (10 atoms, 140 k-points, 1,120-point k-mesh for the density of states): 10 s on 16 vCPUs (AMD EPYC).", "r²SCAN+SOC single point with density of states (10 atoms, 140 k-points, 1,120-point k-mesh for the density of states): 40 s on 16 vCPUs (AMD EPYC).", "Together these used 84 vCPU-minutes."]}}